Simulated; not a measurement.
{"formula": "Fe(OH)Br", "space_group": "C2/m", "property": "effective masses", "method": {"name": "r²SCAN+U+rVV10 without spin–orbit coupling or phonons, as the bare bands' conductivity masses, averaged over each edge's carriers at 300 K", "program": "The DFT code and BoltzTraP2 26.3.1"}, "notes": ["The layers lie in the bc plane.", "A carrier's mass is the harmonic mean over directions.", "The distance to the next band is the least at one k-point, among the states within 0.1 eV of the edge.", "The masses are averaged over magnetic domains.", "The moments are held in their order, which a real crystal may have lost at 300 K. Another order, even of nearly the same energy, can halve or double a heavy mass.", "These masses can depend strongly on the U, and with the same U two codes differed by a quarter in one of our tests. Real carriers in such a crystal may hop as small polarons, which are left out.", "The remaining notes are on the crystal's structure and ground state.", "In our tests on oxides, the gap in r²SCAN with a U missed measured ones by 0.5 eV on average, and was about as often too wide as too narrow.", "r²SCAN+U+rVV10 can choose the wrong magnetic order, or give one to a crystal that really has none."], "caution": "Some of these results are doubtful; see the notes after them.", "values": {"electron_mass_mₑ": 7.7, "electron_masses_by_direction_mₑ": {"along b": 4.9, "at 7° from c": 6.6, "at 7° from the normal to the bc plane": 32}, "electron_mass_within_layers_mₑ": 5.6, "electron_density_of_states_mass_mₑ": 8.1, "effective_density_of_conduction_states_at_300_K_per_cm3": 5.8e+20, "distance_to_the_next_conduction_band_of_its_spin_eV": 0.0, "hole_mass_mₑ": 15, "hole_masses_by_direction_mₑ": {"at 18° from c": 12, "at 18° from the normal to the bc plane": 14, "along b": 27}, "hole_mass_within_layers_mₑ": 17, "hole_density_of_states_mass_mₑ": 14, "effective_density_of_valence_states_at_300_K_per_cm3": 1.3e+21, "distance_to_the_next_valence_band_of_its_spin_eV": 0.01}, "structure": {"cell": {"a": 11.76, "b": 3.548, "c": 5.993, "beta": 109.72}, "sites": [["Fe", "4i", 0.238, 0, 0.2733], ["O", "4i", 0.3325, 0, 0.6489], ["H", "4i", 0.4199, 0, 0.6996], ["Br", "4i", 0.1069, 0, 0.8192]], "relaxed_in": "r²SCAN+U+rVV10 (U = 2.5 eV on Fe)", "starting_structure": "a calculated one, made by putting other elements into a structure from the Materials Project or the Crystallography Open Database and relaxing it with the learned potential PET-OMat"}, "ground_state": {"method": "r²SCAN+U+rVV10", "program": "dft", "energy_above_hull_meV_per_atom": 0, "magnetic_order": "antiferromagnetic"}, "notes_on_the_results": {"notes": ["The magnetic cell is twice as large as the crystal's primitive cell. That folds the bands, so the next band can be the same one, brought from another wavevector.", "The remaining notes are on the crystal's structure and ground state.", "The lowest calculated mixture of competing phases rests on the fitted energy of Fe, with which that metal's compounds are usually off by 0.1 eV for each of its atoms, and seldom by over 0.3. Alloys and other metal-rich compounds of Fe are left out in r²SCAN+U+rVV10, and one of them might lower the mixture."], "on_the_method": {"known_error": "We have no test on magnets or on bands as narrow as its electrons' and holes', whose masses depend strongly on the functional and the U, and whose real carriers often hop as small polarons."}}, "run_times": {"this_property": ["r²SCAN+U+rVV10 single point with band energies, 6 runs (16 atoms, 240 k-points, spin-polarised): from 26 s (bands at 64 k-points) to 67 s (bands at 302 k-points) on 16 vCPUs, summing to 3.7 min.", "BoltzTraP2, band interpolation and Boltzmann transport (16 atoms, 16 bands, 449 irreducible k-points): 17 s on 4 vCPUs (AMD EPYC).", "Together these used 61 vCPU-minutes."]}}